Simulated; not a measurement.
{"formula": "BiHgO2Cl", "space_group": "P2_1/m", "property": "one free layer's structure and bands, and the energy to peel it off the crystal", "method": {"name": "r²SCAN+rVV10, with HSE06 for the gap that is marked so", "program": "dft", "known_error": "In our tests its exfoliation energies lay within the wide scatter of measurements for three crystals and 35% under the one measurement for a fourth, the gaps of 11 monolayers were on average a fifth narrower than tunnelling spectra give on a substrate (which itself narrows them), and the ionisation energies of three dichalcogenides were within 0.15 eV of the usual values on a substrate, so that with the narrow gaps their affinities came out 0.4 to 0.6 eV too large, while wide-gap BN's ionisation energy was 1.5 eV too small. Those tests were all without HSE06."}, "notes": ["The layer's other figures leave out spin–orbit coupling.", "The layer was relaxed with about 14 Å of vacuum between its images, keeping its symmetry, and wasn't tested for distortions or unstable vibrations. Its cell is converged to about 0.3% by its stress, with any steps made between relaxations in fixed cells.", "The space group and the ground state are the bulk crystal's, as are the sizes of the errors in the later notes, though their warnings about the method hold for the layer too.", "The remaining notes are on the crystal's structure and ground state.", "Without spin–orbit coupling, a wide gap in r²SCAN+rVV10 of an oxide of Bi is typically within about 10% of the measured edge of absorption."], "caution": "Some of these results are doubtful; see the notes after them.", "structure": {"free_layer": {"layer_group_in_its_standard_setting": "p2_1/m11", "cell": {"a": 4.283, "b": 7.427, "gamma": 90.0}, "columns": ["element", "x", "y", "height_Å"], "atoms": [["Bi", 0.75, 0.3882, -1.136], ["Bi", 0.25, 0.6118, 1.136], ["Hg", 0.75, 0.919, -1.236], ["Hg", 0.25, 0.081, 1.236], ["O", 0.25, 0.4204, -0.442], ["O", 0.25, 0.8551, 0.0], ["O", 0.75, 0.1449, 0.0], ["O", 0.75, 0.5796, 0.442], ["Cl", 0.75, 0.7281, -3.076], ["Cl", 0.25, 0.2719, 3.076]], "relaxed_in": "r²SCAN+rVV10"}, "bulk_crystal": {"cell": {"a": 6.137, "b": 4.202, "c": 7.578, "beta": 100.66}, "sites": [["Bi", "2e", 0.1889, 0.25, 0.4079], ["Hg", "2e", 0.1742, 0.25, 0.9137], ["O", "2e", 0.9436, 0.25, 0.582], ["O", "2e", 0.9877, 0.25, 0.1482], ["Cl", "2e", 0.5387, 0.25, 0.8082]], "relaxed_in": "r²SCAN+rVV10", "starting_structure": "a calculated one, made by putting other elements into a structure from the Materials Project or the Crystallography Open Database and relaxing it with the learned potential PET-OMat"}}, "values": {"exfoliation_energy_meV_per_Å2": 42.0, "exfoliation_energy_meV_per_atom": 134, "exfoliation_energy_without_relaxing_the_layer_meV_per_Å2": 55.9, "layer_band_gap_eV": 3.08, "layer_gap_is_direct": true, "layer_valence_top_at": "Γ", "layer_conduction_bottom_at": "Γ", "layer_band_gap_hse06_eV": 3.94, "layer_band_gap_with_spin_orbit_eV": 3.04, "layer_ionisation_energy_eV": 6.74, "layer_electron_affinity_eV": 3.66, "layer_magnetic_order": "none", "layer_thickness_between_outermost_nuclei_Å": 6.15, "layer_strain_when_freed_percent": {"least": -2.0, "greatest": 1.9}, "layer_spacing_in_the_crystal_Å": 6.03, "shortest_contact_between_layers_Å": 3.25}, "ground_state": {"method": "r²SCAN+rVV10", "program": "dft", "energy_above_hull_meV_per_atom": 34, "magnetic_order": "none"}, "notes_on_the_results": {"notes": ["Where the edges lie is less sure than the gap, since other valleys may come close.", "In HSE06, by the DFT code, at the same positions and without spin–orbit coupling, the layer's gap is 3.94 eV, direct or nearly so. The crystal's gap in HSE06 is 3.12 eV.", "In the DFT code's r²SCAN+rVV10, the layer's gap is 3.04 eV with spin–orbit coupling and 3.08 eV without.", "The shortest contact between the crystal's layers is Hg–Cl, which may be partly a chemical bond, unlike those in the van der Waals crystals of our tests.", "The longer bonds between the layers would make the crystal count as three-dimensional if all were about 0.1 Å shorter, so calling it layered says little about how firmly the layers hold."]}, "run_times": {"this_property": ["r²SCAN+rVV10 single point, 9 runs (10 atoms): from 12 s to 19 s (both of those: 90 k-points) on 4 vCPUs (Intel Xeon), summing to 2.2 min.", "r²SCAN+rVV10 relaxation in a fixed cell, 4 runs (10 atoms, 18 k-points, cell with vacuum): from 6 s (7 steps) to 13 s (8 steps) on 16 vCPUs, summing to 43 s.", "r²SCAN+rVV10 single point with band energies, 2 runs (10 atoms, 18 k-points, bands at 48 k-points): 12 s (cell with vacuum) and 14 s on 16 vCPUs (Intel Xeon).", "r²SCAN+rVV10 single point with band energies, 2 runs (10 atoms, 18 k-points, bands at 10 k-points): 21 s and 22 s (cell with vacuum) on 4 vCPUs (Intel Xeon).", "HSE06 single point with band energies (10 atoms, 15 k-points, bands at 2 k-points, cell with vacuum): 11 s on 32 vCPUs (AMD EPYC).", "HSE06 single point with band energies (10 atoms, 48 k-points, bands at 4 k-points): 15 s on 16 vCPUs (Intel Xeon).", "r²SCAN+rVV10+SOC single point with band energies (10 atoms, 15 k-points, bands at 11 k-points, cell with vacuum): 19 s on 16 vCPUs (Intel Xeon).", "Together these used 45 vCPU-minutes."]}}